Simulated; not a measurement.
{"formula": "BaAu2O4", "space_group": "I4_1/a", "property": "Seebeck coefficient against doping and temperature", "of": {"carriers": "electrons"}, "method": {"name": "Boltzmann equation at a constant relaxation time, on HSE06's bands with spin–orbit coupling, as our own script fitted them to its levels and r²SCAN's", "program": "The DFT code and BoltzTraP2 26.3.1"}, "notes": ["BoltzTraP2 interpolated the bands from 76 k-points that symmetry leaves distinct, and misses further points near the edges by about 2 meV.", "Each mass is that of one parabolic band with as many electrons and the same conductivity or Seebeck coefficient.", "The values without an axis are for grains of all orientations side by side.", "While one sign of carrier conducts, the coefficient depends on how the relaxation time changes with energy, and not on its length. The second set of values has scattering in proportion to the density of states, which in doped crystals missed measurements by more, nearly always falling short, and sometimes had the wrong sign.", "Doping only moves the Fermi level in the static crystal's bands, which is crude at 10²¹ per cm³. Phonon drag and polarons are left out, and whether the crystal can be so doped or so heated isn't calculated.", "The remaining notes are on the crystal's structure and ground state.", "In our tests on compounds of Rh, Ir, Pd, Pt or Au with oxygen or a halogen, the gap in r²SCAN was typically 30 to 50% narrower than HSE06's, which may itself be too wide."], "caution": "Some of these results are doubtful; see the notes after them.", "structure": {"origin_choice": 2, "cell": {"a": 6.472, "c": 10.27}, "sites": [["Ba", "4a", 0, 0.25, 0.125], ["Au", "8d", 0, 0, 0.5], ["O", "16f", 0.1491, 0.0153, 0.3291]], "relaxed_in": "r²SCAN", "starting_structure": "a measured one from the Crystallography Open Database"}, "values": {"net_doping_per_cm3": [1e+18, 1e+19, 1e+20, 1e+21], "seebeck_coefficient_microvolt_per_K": {"300 K": [-722, -524, -326, -132], "600 K": [-777, -578, -380, -181], "900 K": [-807, -608, -410, -211]}, "seebeck_coefficient_with_scattering_by_density_of_states_microvolt_per_K": {"300 K": [-694, -496, -299, -104], "600 K": [-764, -566, -368, -177], "900 K": [-815, -616, -418, -226]}, "seebeck_coefficient_by_axis_microvolt_per_K": {"a": {"300 K": [-709, -511, -313, -118], "600 K": [-757, -558, -360, -159], "900 K": [-788, -589, -391, -192]}, "c": {"300 K": [-755, -557, -358, -158], "600 K": [-809, -611, -412, -212], "900 K": [-831, -633, -434, -234]}}, "conductivity_over_relaxation_time_1e18_per_ohm_m_s": {"300 K": [0.0053, 0.053, 0.53, 5.2], "600 K": [0.0045, 0.045, 0.44, 4.1], "900 K": [0.0037, 0.037, 0.37, 3.4]}, "conductivity_over_relaxation_time_by_axis_1e18_per_ohm_m_s": {"a": {"300 K": [0.0057, 0.057, 0.56, 5.2], "600 K": [0.0042, 0.042, 0.41, 3.6], "900 K": [0.0031, 0.031, 0.31, 2.8]}, "c": {"300 K": [0.0046, 0.047, 0.47, 5.4], "600 K": [0.0051, 0.051, 0.51, 5.1], "900 K": [0.0048, 0.048, 0.48, 4.7]}}, "fermi_level_above_the_conduction_band_bottom_eV": {"300 K": [-0.16, -0.1, -0.04, 0.04], "600 K": [-0.37, -0.25, -0.13, 0.01], "900 K": [-0.59, -0.41, -0.23, -0.04]}, "conductivity_mass_in_electron_masses": {"300 K": [5.3, 5.3, 5.3, 5.4], "600 K": [6.3, 6.3, 6.4, 6.8], "900 K": [7.6, 7.6, 7.7, 8.2]}, "seebeck_mass_in_electron_masses": {"300 K": [5.9, 5.9, 5.8, 5.1], "600 K": [4.5, 4.5, 4.4, 4.1], "900 K": [3.8, 3.8, 3.7, 3.5]}, "highest_power_factor_over_relaxation_time_1e10_W_per_m_K2_s": {"300 K": 9.6, "600 K": 14, "900 K": 15}, "doping_at_that_power_factor_per_cm3": {"300 K": 6e+20, "600 K": 9e+20, "900 K": 1e+21}, "seebeck_coefficient_at_that_power_factor_microvolt_per_K": {"300 K": -169, "600 K": -188, "900 K": -211}, "gap_of_these_bands_eV": 3.02}, "ground_state": {"method": "r²SCAN", "program": "dft", "energy_above_hull_meV_per_atom": 0, "magnetic_order": "none"}, "notes_on_the_results": {"notes": ["The electrons are so heavy that they may hop rather than move in bands, which the calculation assumes.", "The bands are r²SCAN's, corrected by a fit to HSE06's own levels at 35 k-points. Near the edges the fit misses a point that is left out of it by about 4 meV, on average.", "The bands have a gap of 3.02 eV, against a gap of 1.75 eV in r²SCAN with spin–orbit coupling.", "Within 0.3 eV of their bottom, the conduction bands have minima at Γ (one valley).", "The highest power factor is sought among the dopings of 10¹⁷ to 10²¹ per cm³ that give the coefficient the carriers' own sign, and leave the Fermi level within 0.5 eV of the gap. At 900 K it is still rising at one of those limits."], "on_the_method": {"known_error": "In our only tests with gaps over 1 eV in r²SCAN, on three oxides and TiCoSb, whose gaps reach 2.2 eV, it fell short of all 14 measured coefficients, typically by a third."}}, "run_times": {"this_property": ["r²SCAN+SOC single point with band energies, 3 runs (14 atoms, 4×4×4 k-mesh): from 14 s (bands at 5 k-points) to 42 s (bands at 101 k-points) on 16 vCPUs (AMD EPYC), summing to 75 s.", "Gaussian-process model of a hybrid's correction to the bands, 3 runs: 1 to 2 s each on 4 vCPUs (AMD EPYC), summing to 4 s.", "HSE06+SOC single point with band energies, 2 runs (14 atoms, 16 k-points, light settings): 2.2 min (bands at 12 k-points) and 3.3 min (bands at 18 k-points) on 16 vCPUs (AMD EPYC).", "BoltzTraP2, band interpolation and Boltzmann transport (14 atoms, 12 bands, 76 irreducible k-points): 5 s on 4 vCPUs (AMD EPYC).", "BoltzTraP2, band interpolation and search for valleys (14 atoms, 12 bands, 76 irreducible k-points): 2 s on 4 vCPUs (AMD EPYC).", "Together these used 1.8 vCPU-hours."]}}